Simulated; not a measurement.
{"material": "amorphous SiO₂/largely crystalline HfO₂ with an oxide layer of 75% Li and 25% Eu", "family": "dipole layers between amorphous silica and largely crystalline hafnia", "design": {"dopant": "Li", "codopant": "Eu", "share": 25}, "added_cations_1e14_per_cm2": {"Eu": 1.81, "Li": 5.44}, "method": "Learned potentials made this structure. NEP89 quenched the two films, and PET-MAD relaxed them, and then, with every mass set to 25 u, melted the middle of the stack at 5000 K, held it at 3200 K for 4.5 ps, cooled it to 1400 K in 9 ps and then to 100 K, and relaxed it. r²SCAN in VASP at 420 eV (PAW, Γ point, dipole correction) then relaxed it for up to 12 steps, towards 0.12 eV/Å. Atoms tagged 0 stayed where the potentials put them, and those tagged 2 moved as one body. A threshold shift is the vacuum step of a blank, which is the same stack with a layer of HfO₂, less this stack's. The learned potential is poor for open 4f shells, so it melted Y in place of Eu, and only the DFT relaxation tells the two apart. There Eu is trivalent, with its 4f electrons held in the core, so their levels are left out of the gap. Our DFT code has no PAW file of Eu, Gd or Yb with 4f in the core, so VASP calculated these cells. The undoped ones are our DFT code's.", "check_against_measurements": "This method missed its check: for six elements, differences between mean shifts were 0.32 V off, where 0.25 was allowed and predicting no change gives 0.44. That supports a large change's direction, and not its size. The other quantities are unchecked. No measured shift was compared for Eu. No measured shift was compared for Li.", "limits": "There is no silicon channel, gate metal or fixed charge, and the layer was put at the interface by hand. The potentials have no explicit long-range electrostatics. PET-MAD's energies favour large dipoles more than r²SCAN's do, so it probably exaggerates differences between layers. The slab's free faces can set its gap. The melt's height is fixed by an assumed volume for each oxide, which the added thickness mostly repeats.", "note": "This is one small glass. Its step scatters from glass to glass by 0.6 to 1.2 V, depending on the layer, so only the mean of many is a prediction. A state's shares are of its weight inside VASP's PAW spheres, and another division would give other shares.", "zero_of_the_shifts": "The blank only adds HfO₂ to HfO₂, which should shift nothing, yet its vacuum step lies 0.26 ± 0.05 V from that of the stack with no layer, for an unknown cause. So the zero of these shifts is unsure by about that much, and those from the blank were mostly more negative than the measured ones.", "threshold_shift_of_all_cells_V": {"mean": -0.708, "standard_error": 0.075, "cells": 128, "mean_from_the_stack_with_no_layer": -0.443}, "r2SCAN": {"vacuum_step_hafnia_less_silica_eV": -0.808, "slab_gap_eV": 3.529, "highest_filled_state_shares": {"Si": 0.01, "O": 0.98, "Hf": 0.0, "Eu": 0.0, "Li": 0.01}, "lowest_empty_state_shares": {"Si": 0.0, "O": 0.14, "Hf": 0.86, "Eu": 0.0, "Li": 0.0}, "threshold_shift_V": -1.497, "largest_force_left_eV_per_angstrom": 0.074, "dopants": {"Eu": {"effective_coordination_number": 4.64, "oxygen_bond_angstrom": 2.284, "share_of_its_oxygens_on_Si": 0.8, "share_of_its_oxygens_on_Hf": 0.2}, "Li": {"effective_coordination_number": 2.84, "oxygen_bond_angstrom": 1.959, "share_of_its_oxygens_on_Si": 0.81, "share_of_its_oxygens_on_Hf": 0.31}}, "Si_O_Si_bridges": 41, "oxygens_on_one_Si": 14, "O_O_bonds": 0}, "structure_from_the_learned_potentials": {"cell_angstrom": [10.5, 10.5, 28.0], "elements": "Si O Si Si Si O O Si O O Si O O O O O Si O Si O O O O Si O Si Si O O O O Si O O O Si Si Si O O O Si Si Si Si O Si O O O O O O Si O O Si O O O O O O O O O Si O O Si O O Hf Hf O O O O Hf O Hf O O O O O O O Hf O O O O Hf Hf O O O Hf Hf O O Hf Hf O O O Hf O O O O O O O Hf Hf O Hf O O O O O O O O Hf O Hf O Hf Hf O O Hf O Hf O Hf O Hf Hf O Eu Li O O Eu Li Li Li O O O Li Li O", "tags": "00010100000110000111010101100011010000111011011010101100001101001110101121222121112211121121222212212221221122112221221111221112121121122122111111111111111111", "positions_angstrom": [[4.517, 4.554, 6.206], [3.075, 4.313, 6.899], [4.161, 9.939, 6.223], [3.77, 8.875, 14.272], [8.043, 7.101, 6.289], [4.426, 0.339, 10.157], [4.951, 3.144, 5.549], [3.866, 0.668, 8.704], [1.1, 3.578, 8.566], [8.564, 9.489, 8.655], [5.426, 1.963, 6.566], [10.083, 0.269, 10.707], [10.057, 2.005, 12.701], [9.339, 2.092, 8.294], [1.422, 2.11, 6.459], [8.844, 5.83, 5.692], [1.598, 0.598, 7.039], [7.191, 3.548, 15.189], [0.835, 9.55, 13.927], [7.022, 3.233, 11.193], [9.036, 8.365, 6.351], [2.797, 6.049, 16.562], [6.899, 2.22, 7.132], [10.406, 3.528, 13.23], [2.257, 0.732, 8.518], [6.22, 6.206, 11.177], [8.968, 9.608, 10.28], [7.51, 6.721, 7.786], [4.508, 1.939, 7.92], [8.569, 0.456, 6.397], [1.839, 8.518, 11.236], [0.405, 7.997, 11.638], [5.689, 4.797, 7.313], [1.22, 4.048, 12.513], [2.621, 10.382, 6.004], [6.006, 6.187, 8.085], [9.541, 4.578, 6.408], [8.461, 1.982, 6.913], [7.8, 5.742, 11.062], [5.662, 5.895, 9.612], [9.717, 8.194, 10.538], [9.264, 9.726, 7.187], [5.455, 3.468, 11.76], [1.763, 5.608, 12.424], [1.624, 3.633, 7.013], [1.758, 1.844, 11.079], [0.534, 1.069, 11.751], [5.227, 0.574, 5.751], [7.609, 9.825, 11.084], [0.638, 4.596, 6.148], [2.84, 5.642, 11.282], [5.017, 7.252, 7.364], [1.381, 0.31, 12.988], [3.409, 6.012, 15.02], [9.304, 4.631, 8.041], [4.519, 5.859, 5.215], [5.155, 7.275, 5.738], [0.322, 10.137, 7.232], [4.269, 7.333, 14.561], [5.916, 7.711, 11.534], [6.736, 7.377, 5.354], [10.349, 3.401, 14.826], [4.384, 8.617, 5.316], [4.37, 9.854, 7.863], [0.399, 6.43, 12.104], [9.554, 3.709, 10.431], [8.304, 4.235, 11.369], [8.979, 3.137, 5.891], [2.205, 5.864, 13.968], [10.008, 3.449, 8.926], [2.168, 8.679, 14.134], [5.521, 5.072, 12.133], [3.723, 2.918, 21.265], [1.998, 6.776, 18.478], [8.966, 1.507, 20.78], [3.725, 1.546, 22.739], [1.976, 4.036, 20.963], [3.425, 0.424, 18.398], [0.224, 2.921, 21.26], [5.048, 2.486, 12.971], [5.269, 1.42, 18.645], [8.374, 4.86, 18.017], [5.472, 1.507, 20.779], [3.721, 6.805, 22.71], [8.943, 4.201, 12.867], [0.238, 8.006, 19.114], [5.254, 2.591, 17.033], [1.978, 9.292, 20.951], [5.348, 6.62, 18.706], [0.137, 2.715, 19.175], [7.224, 4.366, 22.783], [0.176, 9.925, 15.353], [3.72, 4.363, 22.785], [0.227, 8.176, 21.231], [5.472, 5.514, 22.349], [8.972, 4.033, 20.968], [4.239, 4.63, 15.246], [3.729, 9.602, 22.769], [8.976, 0.251, 22.357], [0.042, 9.207, 17.226], [5.471, 4.034, 20.973], [0.226, 4.366, 22.778], [7.226, 8.172, 21.235], [3.802, 4.191, 17.256], [0.223, 6.806, 22.703], [5.469, 6.761, 20.757], [3.754, 2.813, 19.164], [9.22, 6.497, 18.612], [5.481, 9.29, 20.954], [1.976, 6.765, 20.753], [0.471, 5.598, 18.105], [1.977, 8.495, 17.262], [7.221, 1.548, 22.74], [0.228, 9.603, 22.769], [0.225, 1.547, 22.73], [9.146, 1.395, 18.601], [3.728, 8.173, 21.233], [7.221, 6.806, 22.712], [7.233, 8.781, 17.054], [3.781, 8.014, 19.135], [9.101, 7.706, 17.008], [7.655, 0.788, 13.949], [8.968, 6.762, 20.754], [7.23, 9.603, 22.774], [8.702, 2.159, 16.799], [3.566, 5.474, 18.856], [7.199, 8.756, 15.169], [1.975, 5.514, 22.342], [8.669, 10.084, 17.883], [7.221, 2.92, 21.266], [4.538, 9.664, 13.068], [7.132, 3.626, 17.185], [8.973, 5.514, 22.344], [3.986, 9.829, 15.555], [7.24, 7.569, 19.001], [5.478, 0.252, 22.358], [1.979, 1.509, 20.778], [8.557, 2.224, 14.77], [8.976, 9.291, 20.952], [1.979, 0.252, 22.355], [5.378, 7.8, 17.113], [1.922, 1.851, 18.608], [3.929, 9.261, 17.407], [5.746, 5.032, 17.612], [3.606, 1.044, 12.016], [5.9, 9.35, 10.36], [4.376, 3.104, 10.62], [7.199, 2.36, 18.986], [6.881, 9.438, 13.184], [2.536, 3.742, 10.714], [0.538, 4.164, 16.6], [5.397, 3.344, 14.584], [2.109, 3.103, 17.101], [5.871, 10.215, 17.831], [10.262, 8.794, 12.982], [5.159, 3.522, 9.055], [3.285, 7.435, 11.05], [0.515, 0.454, 18.135]]}, "structure_after_r2SCAN": {"cell_angstrom": [10.5, 10.5, 28.0], "elements": "Si O Si Si Si O O Si O O Si O O O O O Si O Si O O O O Si O Si Si O O O O Si O O O Si Si Si O O O Si Si Si Si O Si O O O O O O Si O O Si O O O O O O O O O Si O O Si O O Hf Hf O O O O Hf O Hf O O O O O O O Hf O O O O Hf Hf O O O Hf Hf O O Hf Hf O O O Hf O O O O O O O Hf Hf O Hf O O O O O O O O Hf O Hf O Hf Hf O O Hf O Hf O Hf O Hf Hf O Eu Li O O Eu Li Li Li O O O Li Li O", "tags": "00010100000110000111010101100011010000111011011010101100001101001110101121222121112211121121222212212221221122112221221111221112121121122122111111111111111111", "positions_angstrom": [[4.517, 4.554, 6.206], [3.075, 4.313, 6.899], [4.161, 9.939, 6.223], [3.734, 8.848, 14.317], [8.043, 7.101, 6.289], [4.414, 0.335, 10.162], [4.951, 3.144, 5.549], [3.866, 0.668, 8.704], [1.1, 3.578, 8.566], [8.564, 9.489, 8.655], [5.426, 1.963, 6.566], [10.045, 0.264, 10.722], [10.012, 2.015, 12.712], [9.339, 2.092, 8.294], [1.422, 2.11, 6.459], [8.844, 5.83, 5.692], [1.598, 0.598, 7.039], [7.196, 3.535, 15.245], [0.798, 9.539, 13.962], [7.002, 3.237, 11.223], [9.036, 8.365, 6.351], [2.761, 6.02, 16.59], [6.899, 2.22, 7.132], [10.375, 3.535, 13.241], [2.257, 0.732, 8.518], [6.195, 6.207, 11.166], [8.927, 9.614, 10.282], [7.51, 6.721, 7.786], [4.508, 1.939, 7.92], [8.569, 0.456, 6.397], [1.769, 8.541, 11.233], [0.349, 8.0, 11.663], [5.689, 4.797, 7.313], [1.187, 4.048, 12.512], [2.621, 10.382, 6.004], [6.006, 6.187, 8.085], [9.541, 4.578, 6.408], [8.461, 1.982, 6.913], [7.775, 5.743, 11.054], [5.656, 5.866, 9.604], [9.644, 8.189, 10.582], [9.264, 9.726, 7.187], [5.435, 3.484, 11.792], [1.743, 5.605, 12.431], [1.624, 3.633, 7.013], [1.711, 1.835, 11.088], [0.485, 1.066, 11.768], [5.227, 0.574, 5.751], [7.562, 9.868, 11.062], [0.638, 4.596, 6.148], [2.794, 5.644, 11.258], [5.017, 7.252, 7.364], [1.31, 0.31, 13.024], [3.393, 5.978, 15.058], [9.304, 4.631, 8.041], [4.519, 5.859, 5.215], [5.155, 7.275, 5.738], [0.322, 10.137, 7.232], [4.241, 7.314, 14.621], [5.88, 7.717, 11.489], [6.736, 7.377, 5.354], [10.332, 3.406, 14.839], [4.384, 8.617, 5.316], [4.37, 9.854, 7.863], [0.38, 6.442, 12.148], [9.524, 3.706, 10.424], [8.286, 4.24, 11.372], [8.979, 3.137, 5.891], [2.224, 5.834, 13.966], [10.008, 3.449, 8.926], [2.136, 8.664, 14.13], [5.498, 5.09, 12.141], [3.723, 2.883, 21.284], [1.997, 6.764, 18.506], [8.966, 1.472, 20.799], [3.725, 1.511, 22.758], [1.976, 4.001, 20.982], [3.431, 0.428, 18.416], [0.224, 2.886, 21.279], [5.033, 2.516, 13.016], [5.265, 1.415, 18.671], [8.369, 4.883, 18.014], [5.472, 1.472, 20.798], [3.721, 6.771, 22.729], [8.93, 4.228, 12.868], [0.241, 7.998, 19.145], [5.262, 2.578, 17.064], [1.978, 9.258, 20.97], [5.343, 6.607, 18.734], [0.147, 2.693, 19.212], [7.224, 4.332, 22.802], [0.163, 9.905, 15.4], [3.72, 4.329, 22.804], [0.227, 8.141, 21.25], [5.472, 5.479, 22.368], [8.972, 3.998, 20.987], [4.234, 4.604, 15.296], [3.73, 9.567, 22.788], [8.976, 0.216, 22.376], [0.05, 9.203, 17.282], [5.472, 3.999, 20.992], [0.226, 4.331, 22.797], [7.226, 8.138, 21.254], [3.807, 4.171, 17.302], [0.223, 6.771, 22.722], [5.469, 6.726, 20.776], [3.756, 2.805, 19.193], [9.225, 6.493, 18.639], [5.481, 9.256, 20.973], [1.976, 6.731, 20.772], [0.469, 5.592, 18.169], [1.978, 8.486, 17.311], [7.221, 1.513, 22.76], [0.228, 9.569, 22.788], [0.226, 1.512, 22.749], [9.158, 1.387, 18.638], [3.728, 8.139, 21.252], [7.221, 6.771, 22.731], [7.239, 8.784, 17.148], [3.778, 7.998, 19.165], [9.111, 7.719, 17.066], [7.633, 0.821, 13.997], [8.968, 6.727, 20.773], [7.23, 9.568, 22.793], [8.699, 2.144, 16.845], [3.562, 5.474, 18.87], [7.212, 8.783, 15.272], [1.975, 5.479, 22.361], [8.676, 10.083, 17.947], [7.221, 2.885, 21.285], [4.521, 9.621, 13.115], [7.133, 3.621, 17.232], [8.973, 5.479, 22.363], [3.928, 9.806, 15.602], [7.235, 7.559, 19.042], [5.479, 0.217, 22.377], [1.98, 1.475, 20.797], [8.56, 2.224, 14.832], [8.976, 9.256, 20.971], [1.979, 0.217, 22.374], [5.378, 7.797, 17.164], [1.926, 1.835, 18.638], [3.932, 9.252, 17.456], [5.739, 5.003, 17.678], [3.59, 1.039, 12.066], [5.858, 9.366, 10.383], [4.366, 3.108, 10.641], [7.2, 2.364, 19.018], [6.899, 9.414, 13.238], [2.512, 3.736, 10.71], [0.547, 4.166, 16.643], [5.381, 3.262, 14.686], [2.124, 3.083, 17.138], [5.86, 10.214, 17.869], [10.215, 8.785, 13.02], [5.193, 3.533, 9.078], [3.21, 7.45, 10.974], [0.515, 0.456, 18.153]]}, "run_times": ["melt and quench of 2 cells with the learned potential PET-MAD, 64 runs (158 atoms): 2,385 to 8,023 s each on 4 vCPUs (AMD EPYC, Intel Xeon).", "r²SCAN relaxation in VASP, 128 runs (158 atoms): 841 to 3,343 s each on 16 vCPUs (AMD EPYC, Intel Xeon).", "HSE06 single point in VASP, 4 runs (158 atoms): 1,158 to 1,667 s each on 16 vCPUs (AMD EPYC, Intel Xeon)."]}